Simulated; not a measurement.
{"material": "amorphous Al₀.₆Sc₀.₄O₁.₅ on 4H-SiC", "family": "amorphous insulators on GaN and silicon carbide", "design": {"channel": "4H-SiC", "host": "Al", "guest": "Sc", "share": 0.4, "nitrogen": 0}, "what": "one periodic stack of amorphous Al₀.₆Sc₀.₄O₁.₅ and 4H-SiC(0001), with two interfaces", "formula": "Al25Sc17C120H24O75Si120", "method": "Quenched from the melt with the learned potential PET-MAD, and partly relaxed in r²SCAN with the channel's inner planes held. The barriers use this stack's line-up, HSE06 edges for the channel, and dielectric-dependent PBE0 edges for the vibrating glass. The channel is two mirrored halves, whose backs are capped with hydrogen and face each other across a gap.", "check_against_measurements": {"summary": "Barriers for holes were compared with 18 photoemission values from three groups, mostly of simple oxides on GaN. A change of insulator within one group's values was 0.63 eV off, against 1.03 eV for predicting no change, but among the metal oxides alone it was hardly better than predicting no change. Barriers for electrons failed the same check (1.6 eV off, no better than no change), and oxynitrides, the interface's own dipole and the other properties are unchecked.", "properties": {"barrier for holes": {"bar": "missed, with an error in a change of 0.63 eV, where 0.5 was allowed and predicting no change gives 1.03", "least_change_taken_as_resolved": "0.65 eV"}}, "failed": {"barrier for electrons": "an error in a change of 1.63 eV, against a bar of 0.50 and 1.60 for predicting no change"}}, "known_limit": "Against 12 measured cases on GaN and SiC, ten of this method's conduction edges were within about 0.8 eV, as often high as low. MgO's was about 3 eV too low, and that of an oxide of Al and Ti 1.5 eV too high. So a change in the barrier for electrons between insulators was no better than predicting none.", "caveats": ["By our own rule, a cell is partly crystallised if its cations' strongest Bragg peak is over half a perfect crystal's. Glassy ones have 0.15 to 0.4 of it, and some lie between.", "The hybrid's gaps of these glasses can miss those of real films by about 2 eV either way. Silica's is 9.9 eV against a measured 8.9 (Afanas'ev and Stesmans, 2000), and MgO's barriers on GaN are 2.3 eV for holes and 0.1 for electrons, against a measured 1.2 and 2.8 (Supardan and colleagues, 2019)."], "against_photoemission": "This very pair wasn't compared. In the check's Al₂O₃ on 4H-SiC, the insulator's conduction edge over the channel's valence edge is 0.82 eV below one group's measured value, and the barrier for holes is 0.71 eV above one group's measured value. This design may miss by another amount.", "quench_ps": 13.8, "partly_crystallised": false, "strongest_bragg_peak_of_the_cations": 0.281, "barriers_ev": {"electrons": 1.373, "holes": 2.001}, "r2scan_gap_at_one_k_point_ev": 1.941, "largest_force_left_ev_angstrom": 0.091, "structure_from_learned_potential": {"lattice_angstrom": [[9.228, 5.328, 0.0], [-9.228, 5.328, 0.0], [0.0, 0.0, 44.711]], "sites_fractional": [["Si", 0.9982, 0.502, 0.6129], ["Si", 0.1644, 0.8333, 0.6138], ["Si", 0.998, 0.0041, 0.6138], ["Si", 0.1683, 0.3368, 0.613], ["Si", 0.3308, 0.6692, 0.6121], ["Si", 0.3296, 0.166, 0.6133], ["Si", 0.4947, 0.5027, 0.6125], ["Si", 0.6673, 0.8329, 0.614], ["Si", 0.4985, 0.0046, 0.6143], ["Si", 0.664, 0.3326, 0.6132], ["Si", 0.8287, 0.6687, 0.6137], ["Si", 0.8288, 0.1675, 0.6131], ["C", 0.1636, 0.6676, 0.5987], ["C", 0.3306, 0.9999, 0.5992], ["C", 0.166, 0.1692, 0.599], ["C", 0.3316, 0.5029, 0.5979], ["C", 0.5004, 0.8369, 0.6002], ["C", 0.498, 0.3352, 0.5998], ["C", 0.6631, 0.6665, 0.5988], ["C", 0.83, 0.0015, 0.599], ["C", 0.6643, 0.1683, 0.5987], ["C", 0.8307, 0.501, 0.5996], ["C", 0.9979, 0.8347, 0.6], ["C", 0.9982, 0.3341, 0.5996], ["Si", 0.1659, 0.6669, 0.5566], ["Si", 0.3327, 0.9998, 0.557], ["Si", 0.1665, 0.1669, 0.5569], ["Si", 0.3331, 0.5004, 0.5562], ["Si", 0.5006, 0.8344, 0.5573], ["Si", 0.4997, 0.3337, 0.557], ["Si", 0.6661, 0.6667, 0.5567], ["Si", 0.8325, 0.0002, 0.5569], ["Si", 0.6661, 0.1667, 0.5567], ["Si", 0.8328, 0.5002, 0.557], ["Si", 0.9997, 0.8336, 0.5573], ["Si", 0.9997, 0.3332, 0.5569], ["C", 0.1667, 0.5, 0.5427], ["C", 0.3333, 0.8333, 0.5427], ["C", 0.1667, 1.0, 0.5427], ["C", 0.3333, 0.3333, 0.5427], ["C", 0.5, 0.6667, 0.5427], ["C", 0.5, 0.1667, 0.5427], ["C", 0.6667, 0.5, 0.5427], ["C", 0.8333, 0.8333, 0.5427], ["C", 0.6667, 1.0, 0.5427], ["C", 0.8333, 0.3333, 0.5427], ["C", 0.0, 0.6667, 0.5427], ["C", 0.0, 0.1667, 0.5427], ["Si", 0.1667, 0.5, 0.5003], ["Si", 0.3333, 0.8333, 0.5003], ["Si", 0.1667, 1.0, 0.5003], ["Si", 0.3333, 0.3333, 0.5003], ["Si", 0.5, 0.6667, 0.5003], ["Si", 0.5, 0.1667, 0.5003], ["Si", 0.6667, 0.5, 0.5003], ["Si", 0.8333, 0.8333, 0.5003], ["Si", 0.6667, 1.0, 0.5003], ["Si", 0.8333, 0.3333, 0.5003], ["Si", 0.0, 0.6667, 0.5003], ["Si", 0.0, 0.1667, 0.5003], ["C", 0.1667, 0.6667, 0.4862], ["C", 0.3333, 0.0, 0.4862], ["C", 0.1667, 0.1667, 0.4862], ["C", 0.3333, 0.5, 0.4862], ["C", 0.5, 0.8333, 0.4862], ["C", 0.5, 0.3333, 0.4862], ["C", 0.6667, 0.6667, 0.4862], ["C", 0.8333, 0.0, 0.4862], ["C", 0.6667, 0.1667, 0.4862], ["C", 0.8333, 0.5, 0.4862], ["C", 0.0, 0.8333, 0.4862], ["C", 0.0, 0.3333, 0.4862], ["Si", 0.1667, 0.6667, 0.444], ["Si", 0.3333, 0.0, 0.444], ["Si", 0.1667, 0.1667, 0.444], ["Si", 0.3333, 0.5, 0.444], ["Si", 0.5, 0.8333, 0.444], ["Si", 0.5, 0.3333, 0.444], ["Si", 0.6667, 0.6667, 0.444], ["Si", 0.8333, 0.0, 0.444], ["Si", 0.6667, 0.1667, 0.444], ["Si", 0.8333, 0.5, 0.444], ["Si", 0.0, 0.8333, 0.444], ["Si", 0.0, 0.3333, 0.444], ["C", 1.0, 0.5, 0.43], ["C", 0.1667, 0.8333, 0.43], ["C", 0.0, 0.0, 0.43], ["C", 0.1667, 0.3333, 0.43], ["C", 0.3333, 0.6667, 0.43], ["C", 0.3333, 0.1667, 0.43], ["C", 0.5, 0.5, 0.43], ["C", 0.6667, 0.8333, 0.43], ["C", 0.5, 1.0, 0.43], ["C", 0.6667, 0.3333, 0.43], ["C", 0.8333, 0.6667, 0.43], ["C", 0.8333, 0.1667, 0.43], ["Si", 1.0, 0.5, 0.3877], ["Si", 0.1667, 0.8333, 0.3877], ["Si", 0.0, 0.0, 0.3877], ["Si", 0.1667, 0.3333, 0.3877], ["Si", 0.3333, 0.6667, 0.3877], ["Si", 0.3333, 0.1667, 0.3877], ["Si", 0.5, 0.5, 0.3877], ["Si", 0.6667, 0.8333, 0.3877], ["Si", 0.5, 1.0, 0.3877], ["Si", 0.6667, 0.3333, 0.3877], ["Si", 0.8333, 0.6667, 0.3877], ["Si", 0.8333, 0.1667, 0.3877], ["C", 0.1667, 0.6667, 0.3736], ["C", 0.3333, 0.0, 0.3736], ["C", 0.1667, 0.1667, 0.3736], ["C", 0.3333, 0.5, 0.3736], ["C", 0.5, 0.8333, 0.3736], ["C", 0.5, 0.3333, 0.3736], ["C", 0.6667, 0.6667, 0.3736], ["C", 0.8333, 0.0, 0.3736], ["C", 0.6667, 0.1667, 0.3736], ["C", 0.8333, 0.5, 0.3736], ["C", 0.0, 0.8333, 0.3736], ["C", 0.0, 0.3333, 0.3736], ["H", 0.1667, 0.6667, 0.3496], ["H", 0.3333, 0.0, 0.3496], ["H", 0.1667, 0.1667, 0.3496], ["H", 0.3333, 0.5, 0.3496], ["H", 0.5, 0.8333, 0.3496], ["H", 0.5, 0.3333, 0.3496], ["H", 0.6667, 0.6667, 0.3496], ["H", 0.8333, 0.0, 0.3496], ["H", 0.6667, 0.1667, 0.3496], ["H", 0.8333, 0.5, 0.3496], ["H", 0.0, 0.8333, 0.3496], ["H", 0.0, 0.3333, 0.3496], ["Si", 0.9999, 0.5053, 0.9987], ["Si", 0.1662, 0.8338, 0.0018], ["Si", 0.0009, 0.001, 0.0012], ["Si", 0.1668, 0.3354, 0.0016], ["Si", 0.3314, 0.6699, 0.0008], ["Si", 0.3354, 0.1675, 0.9985], ["Si", 0.4987, 0.5036, 0.0003], ["Si", 0.6678, 0.8347, 0.0011], ["Si", 0.5057, 0.0046, 0.0001], ["Si", 0.6624, 0.3336, 0.9994], ["Si", 0.8341, 0.6682, 0.9991], ["Si", 0.8364, 0.1693, 0.0007], ["C", 0.1657, 0.6675, 0.0149], ["C", 0.3374, 0.0034, 0.0132], ["C", 0.1696, 0.1687, 0.0137], ["C", 0.3329, 0.5023, 0.0146], ["C", 0.5013, 0.8363, 0.0138], ["C", 0.4968, 0.3354, 0.0135], ["C", 0.6672, 0.6679, 0.0135], ["C", 0.834, 0.0017, 0.0144], ["C", 0.6698, 0.17, 0.0141], ["C", 0.8312, 0.5005, 0.0131], ["C", 0.9984, 0.8337, 0.0147], ["C", 0.0004, 0.3366, 0.0133], ["Si", 0.1661, 0.6664, 0.0566], ["Si", 0.3345, 0.0011, 0.0562], ["Si", 0.168, 0.1671, 0.0564], ["Si", 0.3332, 0.5002, 0.0567], ["Si", 0.5001, 0.8341, 0.0564], ["Si", 0.499, 0.3335, 0.0561], ["Si", 0.667, 0.6667, 0.0563], ["Si", 0.8333, 0.0001, 0.0567], ["Si", 0.6673, 0.1674, 0.0564], ["Si", 0.8331, 0.5002, 0.0558], ["Si", 0.9992, 0.8328, 0.0566], ["Si", 0.9998, 0.3342, 0.0563], ["C", 0.1667, 0.5, 0.0703], ["C", 0.3333, 0.8333, 0.0703], ["C", 0.1667, 1.0, 0.0703], ["C", 0.3333, 0.3333, 0.0703], ["C", 0.5, 0.6667, 0.0703], ["C", 0.5, 0.1667, 0.0703], ["C", 0.6667, 0.5, 0.0703], ["C", 0.8333, 0.8333, 0.0703], ["C", 0.6667, 1.0, 0.0703], ["C", 0.8333, 0.3333, 0.0703], ["C", 0.0, 0.6667, 0.0703], ["C", 0.0, 0.1667, 0.0703], ["Si", 0.1667, 0.5, 0.1126], ["Si", 0.3333, 0.8333, 0.1126], ["Si", 0.1667, 1.0, 0.1126], ["Si", 0.3333, 0.3333, 0.1126], ["Si", 0.5, 0.6667, 0.1126], ["Si", 0.5, 0.1667, 0.1126], ["Si", 0.6667, 0.5, 0.1126], ["Si", 0.8333, 0.8333, 0.1126], ["Si", 0.6667, 1.0, 0.1126], ["Si", 0.8333, 0.3333, 0.1126], ["Si", 0.0, 0.6667, 0.1126], ["Si", 0.0, 0.1667, 0.1126], ["C", 0.1667, 0.6667, 0.1267], ["C", 0.3333, 0.0, 0.1267], ["C", 0.1667, 0.1667, 0.1267], ["C", 0.3333, 0.5, 0.1267], ["C", 0.5, 0.8333, 0.1267], ["C", 0.5, 0.3333, 0.1267], ["C", 0.6667, 0.6667, 0.1267], ["C", 0.8333, 0.0, 0.1267], ["C", 0.6667, 0.1667, 0.1267], ["C", 0.8333, 0.5, 0.1267], ["C", 0.0, 0.8333, 0.1267], ["C", 0.0, 0.3333, 0.1267], ["Si", 0.1667, 0.6667, 0.169], ["Si", 0.3333, 0.0, 0.169], ["Si", 0.1667, 0.1667, 0.169], ["Si", 0.3333, 0.5, 0.169], ["Si", 0.5, 0.8333, 0.169], ["Si", 0.5, 0.3333, 0.169], ["Si", 0.6667, 0.6667, 0.169], ["Si", 0.8333, 0.0, 0.169], ["Si", 0.6667, 0.1667, 0.169], ["Si", 0.8333, 0.5, 0.169], ["Si", 0.0, 0.8333, 0.169], ["Si", 0.0, 0.3333, 0.169], ["C", 1.0, 0.5, 0.1829], ["C", 0.1667, 0.8333, 0.1829], ["C", 0.0, 0.0, 0.1829], ["C", 0.1667, 0.3333, 0.1829], ["C", 0.3333, 0.6667, 0.1829], ["C", 0.3333, 0.1667, 0.1829], ["C", 0.5, 0.5, 0.1829], ["C", 0.6667, 0.8333, 0.1829], ["C", 0.5, 1.0, 0.1829], ["C", 0.6667, 0.3333, 0.1829], ["C", 0.8333, 0.6667, 0.1829], ["C", 0.8333, 0.1667, 0.1829], ["Si", 1.0, 0.5, 0.2253], ["Si", 0.1667, 0.8333, 0.2253], ["Si", 0.0, 0.0, 0.2253], ["Si", 0.1667, 0.3333, 0.2253], ["Si", 0.3333, 0.6667, 0.2253], ["Si", 0.3333, 0.1667, 0.2253], ["Si", 0.5, 0.5, 0.2253], ["Si", 0.6667, 0.8333, 0.2253], ["Si", 0.5, 1.0, 0.2253], ["Si", 0.6667, 0.3333, 0.2253], ["Si", 0.8333, 0.6667, 0.2253], ["Si", 0.8333, 0.1667, 0.2253], ["C", 0.1667, 0.6667, 0.2394], ["C", 0.3333, 0.0, 0.2394], ["C", 0.1667, 0.1667, 0.2394], ["C", 0.3333, 0.5, 0.2394], ["C", 0.5, 0.8333, 0.2394], ["C", 0.5, 0.3333, 0.2394], ["C", 0.6667, 0.6667, 0.2394], ["C", 0.8333, 0.0, 0.2394], ["C", 0.6667, 0.1667, 0.2394], ["C", 0.8333, 0.5, 0.2394], ["C", 0.0, 0.8333, 0.2394], ["C", 0.0, 0.3333, 0.2394], ["H", 0.1667, 0.6667, 0.2633], ["H", 0.3333, 0.0, 0.2633], ["H", 0.1667, 0.1667, 0.2633], ["H", 0.3333, 0.5, 0.2633], ["H", 0.5, 0.8333, 0.2633], ["H", 0.5, 0.3333, 0.2633], ["H", 0.6667, 0.6667, 0.2633], ["H", 0.8333, 0.0, 0.2633], ["H", 0.6667, 0.1667, 0.2633], ["H", 0.8333, 0.5, 0.2633], ["H", 0.0, 0.8333, 0.2633], ["H", 0.0, 0.3333, 0.2633], ["O", 0.8199, 0.1728, 0.6504], ["Sc", 0.669, 0.8597, 0.8726], ["O", 0.9966, 0.7823, 0.753], ["O", 0.995, 0.5044, 0.6502], ["O", 0.3551, 0.9281, 0.8083], ["O", 0.6287, 0.3127, 0.9643], ["O", 0.3341, 0.1667, 0.6499], ["Al", 0.2592, 0.8912, 0.8951], ["O", 0.57, 0.4679, 0.8029], ["Al", 0.6772, 0.6886, 0.6799], ["O", 0.4854, 0.1608, 0.7002], ["O", 0.6713, 0.8429, 0.9635], ["Al", 0.1557, 0.0496, 0.9414], ["O", 0.658, 0.5198, 0.6945], ["O", 0.0021, 0.5199, 0.9626], ["O", 0.0957, 0.9971, 0.8094], ["O", 0.9354, 0.1102, 0.8], ["Al", 0.327, 0.5115, 0.9494], ["O", 0.6995, 0.2982, 0.8104], ["Sc", 0.8518, 0.2386, 0.8153], ["Sc", 0.6735, 0.6767, 0.9344], ["O", 0.1464, 0.0023, 0.706], ["O", 0.1823, 0.3585, 0.6494], ["Al", 0.7411, 0.6072, 0.8794], ["O", 0.1841, 0.9241, 0.8619], ["Al", 0.4158, 0.2107, 0.7343], ["Sc", 0.0126, 0.2445, 0.9307], ["O", 0.9827, 0.1797, 0.6998], ["Sc", 0.4626, 0.8379, 0.7871], ["O", 0.5879, 0.506, 0.9036], ["O", 0.5624, 0.8671, 0.7484], ["Al", 0.8232, 0.3606, 0.8887], ["O", 0.402, 0.1695, 0.8328], ["O", 0.1734, 0.3467, 0.9638], ["O", 0.6825, 0.8236, 0.6503], ["O", 0.2448, 0.2957, 0.81], ["O", 0.2275, 0.57, 0.858], ["O", 0.9741, 0.0258, 0.7495], ["O", 0.8221, 0.8312, 0.7026], ["O", 0.3327, 0.1502, 0.9597], ["Sc", 0.019, 0.9532, 0.8834], ["Sc", 0.0148, 0.342, 0.6759], ["Al", 0.753, 0.3085, 0.7386], ["O", 0.6751, 0.2443, 0.9127], ["O", 0.5034, 0.0264, 0.6505], ["O", 0.9947, 0.3869, 0.903], ["Sc", 0.7848, 0.0119, 0.7634], ["O", 0.5457, 0.9522, 0.8607], ["Al", 0.3521, 0.545, 0.6722], ["O", 0.4517, 0.6613, 0.8071], ["O", 0.4323, 0.0348, 0.9075], ["O", 0.2832, 0.4791, 0.9115], ["O", 0.6613, 0.325, 0.6507], ["O", 0.811, 0.6598, 0.65], ["Al", 0.1336, 0.1606, 0.7823], ["Al", 0.4456, 0.5317, 0.8876], ["O", 0.9928, 0.0154, 0.6492], ["O", 0.184, 0.7065, 0.9069], ["Sc", 0.5475, 0.0942, 0.8266], ["Al", 0.6148, 0.6541, 0.8124], ["O", 0.1735, 0.8282, 0.6505], ["Al", 0.6163, 0.0864, 0.8891], ["O", 0.4894, 0.5193, 0.9629], ["Sc", 0.1766, 0.6749, 0.6817], ["O", 0.7564, 0.2188, 0.8611], ["O", 0.6487, 0.0186, 0.8001], ["O", 0.8377, 0.1554, 0.9628], ["O", 0.8503, 0.2443, 0.7602], ["Al", 0.0443, 0.3906, 0.7668], ["O", 0.5061, 0.681, 0.6945], ["Sc", 0.8263, 0.512, 0.6776], ["O", 0.3427, 0.8414, 0.7019], ["Sc", 0.0245, 0.6877, 0.9377], ["O", 0.4783, 0.504, 0.6501], ["O", 0.8332, 0.7734, 0.9015], ["O", 0.8138, 0.4806, 0.7576], ["Sc", 0.4895, 0.3397, 0.676], ["O", 0.6595, 0.0094, 0.6966], ["O", 0.012, 0.0145, 0.9651], ["Al", 0.1687, 0.544, 0.8935], ["O", 0.197, 0.5029, 0.6949], ["O", 0.3237, 0.6636, 0.6484], ["O", 0.3296, 0.661, 0.9647], ["O", 0.6714, 0.6721, 0.8508], ["O", 0.7586, 0.814, 0.7969], ["Al", 0.9811, 0.8891, 0.7268], ["O", 0.3662, 0.3178, 0.7105], ["Al", 0.2446, 0.9916, 0.8246], ["Sc", 0.1528, 0.1984, 0.7221], ["O", 0.882, 0.9626, 0.8545], ["O", 0.3968, 0.4414, 0.8538], ["O", 0.5407, 0.7136, 0.9026], ["O", 0.7856, 0.3113, 0.6999], ["O", 0.5767, 0.2618, 0.7546], ["Al", 0.4085, 0.3334, 0.8255], ["O", 0.5342, 0.0208, 0.9622], ["O", 0.9928, 0.6199, 0.7047], ["O", 0.0428, 0.4032, 0.8072], ["O", 0.1584, 0.8331, 0.966], ["O", 0.1411, 0.3061, 0.7579], ["Al", 0.9892, 0.6249, 0.7449], ["O", 0.7157, 0.0138, 0.9092], ["O", 0.8326, 0.6715, 0.962], ["O", 0.0942, 0.1307, 0.9125], ["O", 0.272, 0.1538, 0.7592], ["O", 0.8512, 0.5323, 0.8827], ["Al", 0.5104, 0.8433, 0.7094], ["Sc", 0.2963, 0.9962, 0.68], ["Al", 0.6453, 0.1503, 0.6767], ["O", 0.1283, 0.9102, 0.917], ["Al", 0.5245, 0.1702, 0.9392], ["O", 0.1057, 0.5653, 0.7558], ["Sc", 0.2528, 0.4868, 0.8231], ["Al", 0.6806, 0.9985, 0.9471], ["Sc", 0.841, 0.0016, 0.6772], ["Al", 0.912, 0.9484, 0.8158], ["Al", 0.6675, 0.3961, 0.7835]]}, "structure_after_r2scan": {"lattice_angstrom": [[9.228, 5.328, 0.0], [-9.228, 5.328, 0.0], [0.0, 0.0, 44.711]], "sites_fractional": [["Si", 0.9999, 0.5005, 0.6127], ["Si", 0.1663, 0.8318, 0.6135], ["Si", 0.9999, 0.0026, 0.6135], ["Si", 0.1699, 0.3355, 0.6127], ["Si", 0.3326, 0.6677, 0.6117], ["Si", 0.331, 0.1645, 0.6132], ["Si", 0.4962, 0.5008, 0.6121], ["Si", 0.6687, 0.8311, 0.6137], ["Si", 0.5003, 0.0029, 0.6138], ["Si", 0.6659, 0.3311, 0.613], ["Si", 0.83, 0.6669, 0.6134], ["Si", 0.8302, 0.1655, 0.6128], ["C", 0.1653, 0.6662, 0.5986], ["C", 0.3323, 0.9989, 0.5992], ["C", 0.1675, 0.1679, 0.5989], ["C", 0.3331, 0.5016, 0.5977], ["C", 0.5018, 0.8354, 0.6001], ["C", 0.4994, 0.3337, 0.5998], ["C", 0.6643, 0.6648, 0.5986], ["C", 0.8315, 0.0, 0.599], ["C", 0.666, 0.167, 0.5986], ["C", 0.8323, 0.4998, 0.5996], ["C", 0.9992, 0.8331, 0.6], ["C", 0.9995, 0.3326, 0.5996], ["Si", 0.1662, 0.6666, 0.5566], ["Si", 0.3329, 0.9995, 0.557], ["Si", 0.1668, 0.1668, 0.5569], ["Si", 0.3334, 0.5002, 0.5562], ["Si", 0.5008, 0.8341, 0.5572], ["Si", 0.4999, 0.3334, 0.557], ["Si", 0.6661, 0.6664, 0.5566], ["Si", 0.8327, 0.9999, 0.5569], ["Si", 0.6665, 0.1665, 0.5566], ["Si", 0.8331, 0.4999, 0.557], ["Si", 0.9999, 0.8333, 0.5573], ["Si", 0.9998, 0.3329, 0.5569], ["C", 0.1667, 0.5, 0.5427], ["C", 0.3333, 0.8333, 0.5427], ["C", 0.1667, 1.0, 0.5427], ["C", 0.3333, 0.3333, 0.5427], ["C", 0.5, 0.6667, 0.5427], ["C", 0.5, 0.1667, 0.5427], ["C", 0.6667, 0.5, 0.5427], ["C", 0.8333, 0.8333, 0.5427], ["C", 0.6667, 1.0, 0.5427], ["C", 0.8333, 0.3333, 0.5427], ["C", 0.0, 0.6667, 0.5427], ["C", 0.0, 0.1667, 0.5427], ["Si", 0.1667, 0.5, 0.5003], ["Si", 0.3333, 0.8333, 0.5003], ["Si", 0.1667, 1.0, 0.5003], ["Si", 0.3333, 0.3333, 0.5003], ["Si", 0.5, 0.6667, 0.5003], ["Si", 0.5, 0.1667, 0.5003], ["Si", 0.6667, 0.5, 0.5003], ["Si", 0.8333, 0.8333, 0.5003], ["Si", 0.6667, 1.0, 0.5003], ["Si", 0.8333, 0.3333, 0.5003], ["Si", 0.0, 0.6667, 0.5003], ["Si", 0.0, 0.1667, 0.5003], ["C", 0.1667, 0.6667, 0.4862], ["C", 0.3333, 0.0, 0.4862], ["C", 0.1667, 0.1667, 0.4862], ["C", 0.3333, 0.5, 0.4862], ["C", 0.5, 0.8333, 0.4862], ["C", 0.5, 0.3333, 0.4862], ["C", 0.6667, 0.6667, 0.4862], ["C", 0.8333, 0.0, 0.4862], ["C", 0.6667, 0.1667, 0.4862], ["C", 0.8333, 0.5, 0.4862], ["C", 0.0, 0.8333, 0.4862], ["C", 0.0, 0.3333, 0.4862], ["Si", 0.1667, 0.6667, 0.444], ["Si", 0.3333, 0.0, 0.444], ["Si", 0.1667, 0.1667, 0.444], ["Si", 0.3333, 0.5, 0.444], ["Si", 0.5, 0.8333, 0.444], ["Si", 0.5, 0.3333, 0.444], ["Si", 0.6667, 0.6667, 0.444], ["Si", 0.8333, 0.0, 0.444], ["Si", 0.6667, 0.1667, 0.444], ["Si", 0.8333, 0.5, 0.444], ["Si", 0.0, 0.8333, 0.444], ["Si", 0.0, 0.3333, 0.444], ["C", 1.0, 0.5, 0.43], ["C", 0.1667, 0.8333, 0.43], ["C", 0.0, 0.0, 0.43], ["C", 0.1667, 0.3333, 0.43], ["C", 0.3333, 0.6667, 0.43], ["C", 0.3333, 0.1667, 0.43], ["C", 0.5, 0.5, 0.43], ["C", 0.6667, 0.8333, 0.43], ["C", 0.5, 1.0, 0.43], ["C", 0.6667, 0.3333, 0.43], ["C", 0.8333, 0.6667, 0.43], ["C", 0.8333, 0.1667, 0.43], ["Si", 1.0, 0.5, 0.3877], ["Si", 0.1667, 0.8333, 0.3877], ["Si", 0.0, 0.0, 0.3877], ["Si", 0.1667, 0.3333, 0.3877], ["Si", 0.3333, 0.6667, 0.3877], ["Si", 0.3333, 0.1667, 0.3877], ["Si", 0.5, 0.5, 0.3877], ["Si", 0.6667, 0.8333, 0.3877], ["Si", 0.5, 1.0, 0.3877], ["Si", 0.6667, 0.3333, 0.3877], ["Si", 0.8333, 0.6667, 0.3877], ["Si", 0.8333, 0.1667, 0.3877], ["C", 0.1667, 0.6667, 0.3736], ["C", 0.3333, 0.0, 0.3736], ["C", 0.1667, 0.1667, 0.3736], ["C", 0.3333, 0.5, 0.3736], ["C", 0.5, 0.8333, 0.3736], ["C", 0.5, 0.3333, 0.3736], ["C", 0.6667, 0.6667, 0.3736], ["C", 0.8333, 0.0, 0.3736], ["C", 0.6667, 0.1667, 0.3736], ["C", 0.8333, 0.5, 0.3736], ["C", 0.0, 0.8333, 0.3736], ["C", 0.0, 0.3333, 0.3736], ["H", 0.1667, 0.6667, 0.3496], ["H", 0.3333, 0.0, 0.3496], ["H", 0.1667, 0.1667, 0.3496], ["H", 0.3333, 0.5, 0.3496], ["H", 0.5, 0.8333, 0.3496], ["H", 0.5, 0.3333, 0.3496], ["H", 0.6667, 0.6667, 0.3496], ["H", 0.8333, 0.0, 0.3496], ["H", 0.6667, 0.1667, 0.3496], ["H", 0.8333, 0.5, 0.3496], ["H", 0.0, 0.8333, 0.3496], ["H", 0.0, 0.3333, 0.3496], ["Si", 0.9999, 0.503, 0.9984], ["Si", 0.1644, 0.833, 0.0009], ["Si", 0.0004, 0.9997, 0.0008], ["Si", 0.1672, 0.3324, 0.0014], ["Si", 0.3314, 0.6667, 0.0003], ["Si", 0.3362, 0.1637, 0.9981], ["Si", 0.4992, 0.5006, 0.0003], ["Si", 0.6676, 0.8311, 0.001], ["Si", 0.5056, 0.0005, 0.0003], ["Si", 0.662, 0.3299, 0.999], ["Si", 0.8344, 0.6652, 0.9989], ["Si", 0.8359, 0.1663, 0.0006], ["C", 0.1661, 0.6673, 0.0141], ["C", 0.3369, 0.9997, 0.0132], ["C", 0.17, 0.1661, 0.0136], ["C", 0.3329, 0.4998, 0.0146], ["C", 0.5009, 0.8326, 0.0138], ["C", 0.4971, 0.3327, 0.0133], ["C", 0.6675, 0.6652, 0.0136], ["C", 0.8337, 0.9991, 0.0145], ["C", 0.6695, 0.1672, 0.0141], ["C", 0.831, 0.4974, 0.0129], ["C", 0.9978, 0.8324, 0.0146], ["C", 0.0007, 0.3345, 0.0131], ["Si", 0.1662, 0.6666, 0.0562], ["Si", 0.3343, 0.0002, 0.056], ["Si", 0.1682, 0.1667, 0.0562], ["Si", 0.3332, 0.4997, 0.0566], ["Si", 0.4999, 0.8333, 0.0563], ["Si", 0.4988, 0.3329, 0.0559], ["Si", 0.6671, 0.6662, 0.0562], ["Si", 0.8333, 0.9996, 0.0566], ["Si", 0.6675, 0.167, 0.0563], ["Si", 0.8328, 0.4994, 0.0556], ["Si", 0.9989, 0.8326, 0.0564], ["Si", 0.9997, 0.3338, 0.0561], ["C", 0.1667, 0.5, 0.0703], ["C", 0.3333, 0.8333, 0.0703], ["C", 0.1667, 1.0, 0.0703], ["C", 0.3333, 0.3333, 0.0703], ["C", 0.5, 0.6667, 0.0703], ["C", 0.5, 0.1667, 0.0703], ["C", 0.6667, 0.5, 0.0703], ["C", 0.8333, 0.8333, 0.0703], ["C", 0.6667, 1.0, 0.0703], ["C", 0.8333, 0.3333, 0.0703], ["C", 0.0, 0.6667, 0.0703], ["C", 0.0, 0.1667, 0.0703], ["Si", 0.1667, 0.5, 0.1126], ["Si", 0.3333, 0.8333, 0.1126], ["Si", 0.1667, 1.0, 0.1126], ["Si", 0.3333, 0.3333, 0.1126], ["Si", 0.5, 0.6667, 0.1126], ["Si", 0.5, 0.1667, 0.1126], ["Si", 0.6667, 0.5, 0.1126], ["Si", 0.8333, 0.8333, 0.1126], ["Si", 0.6667, 1.0, 0.1126], ["Si", 0.8333, 0.3333, 0.1126], ["Si", 0.0, 0.6667, 0.1126], ["Si", 0.0, 0.1667, 0.1126], ["C", 0.1667, 0.6667, 0.1267], ["C", 0.3333, 0.0, 0.1267], ["C", 0.1667, 0.1667, 0.1267], ["C", 0.3333, 0.5, 0.1267], ["C", 0.5, 0.8333, 0.1267], ["C", 0.5, 0.3333, 0.1267], ["C", 0.6667, 0.6667, 0.1267], ["C", 0.8333, 0.0, 0.1267], ["C", 0.6667, 0.1667, 0.1267], ["C", 0.8333, 0.5, 0.1267], ["C", 0.0, 0.8333, 0.1267], ["C", 0.0, 0.3333, 0.1267], ["Si", 0.1667, 0.6667, 0.169], ["Si", 0.3333, 0.0, 0.169], ["Si", 0.1667, 0.1667, 0.169], ["Si", 0.3333, 0.5, 0.169], ["Si", 0.5, 0.8333, 0.169], ["Si", 0.5, 0.3333, 0.169], ["Si", 0.6667, 0.6667, 0.169], ["Si", 0.8333, 0.0, 0.169], ["Si", 0.6667, 0.1667, 0.169], ["Si", 0.8333, 0.5, 0.169], ["Si", 0.0, 0.8333, 0.169], ["Si", 0.0, 0.3333, 0.169], ["C", 1.0, 0.5, 0.1829], ["C", 0.1667, 0.8333, 0.1829], ["C", 0.0, 0.0, 0.1829], ["C", 0.1667, 0.3333, 0.1829], ["C", 0.3333, 0.6667, 0.1829], ["C", 0.3333, 0.1667, 0.1829], ["C", 0.5, 0.5, 0.1829], ["C", 0.6667, 0.8333, 0.1829], ["C", 0.5, 1.0, 0.1829], ["C", 0.6667, 0.3333, 0.1829], ["C", 0.8333, 0.6667, 0.1829], ["C", 0.8333, 0.1667, 0.1829], ["Si", 1.0, 0.5, 0.2253], ["Si", 0.1667, 0.8333, 0.2253], ["Si", 0.0, 0.0, 0.2253], ["Si", 0.1667, 0.3333, 0.2253], ["Si", 0.3333, 0.6667, 0.2253], ["Si", 0.3333, 0.1667, 0.2253], ["Si", 0.5, 0.5, 0.2253], ["Si", 0.6667, 0.8333, 0.2253], ["Si", 0.5, 1.0, 0.2253], ["Si", 0.6667, 0.3333, 0.2253], ["Si", 0.8333, 0.6667, 0.2253], ["Si", 0.8333, 0.1667, 0.2253], ["C", 0.1667, 0.6667, 0.2394], ["C", 0.3333, 0.0, 0.2394], ["C", 0.1667, 0.1667, 0.2394], ["C", 0.3333, 0.5, 0.2394], ["C", 0.5, 0.8333, 0.2394], ["C", 0.5, 0.3333, 0.2394], ["C", 0.6667, 0.6667, 0.2394], ["C", 0.8333, 0.0, 0.2394], ["C", 0.6667, 0.1667, 0.2394], ["C", 0.8333, 0.5, 0.2394], ["C", 0.0, 0.8333, 0.2394], ["C", 0.0, 0.3333, 0.2394], ["H", 0.1667, 0.6667, 0.2633], ["H", 0.3333, 0.0, 0.2633], ["H", 0.1667, 0.1667, 0.2633], ["H", 0.3333, 0.5, 0.2633], ["H", 0.5, 0.8333, 0.2633], ["H", 0.5, 0.3333, 0.2633], ["H", 0.6667, 0.6667, 0.2633], ["H", 0.8333, 0.0, 0.2633], ["H", 0.6667, 0.1667, 0.2633], ["H", 0.8333, 0.5, 0.2633], ["H", 0.0, 0.8333, 0.2633], ["H", 0.0, 0.3333, 0.2633], ["O", 0.8215, 0.1681, 0.6503], ["Sc", 0.6825, 0.8471, 0.8727], ["O", 0.9991, 0.7702, 0.7528], ["O", 0.9981, 0.5017, 0.65], ["O", 0.3692, 0.9147, 0.8078], ["O", 0.6273, 0.3047, 0.9639], ["O", 0.3374, 0.1643, 0.6498], ["Al", 0.2654, 0.8689, 0.8943], ["O", 0.5799, 0.4522, 0.8034], ["Al", 0.6807, 0.6835, 0.6791], ["O", 0.4943, 0.1569, 0.6996], ["O", 0.6712, 0.8367, 0.9636], ["Al", 0.1535, 0.0063, 0.9438], ["O", 0.6614, 0.515, 0.6942], ["O", 0.0029, 0.5191, 0.9624], ["O", 0.1054, 0.9831, 0.8092], ["O", 0.9469, 0.0977, 0.7994], ["Al", 0.3281, 0.5039, 0.9495], ["O", 0.7117, 0.2835, 0.8101], ["Sc", 0.8653, 0.2258, 0.8162], ["Sc", 0.6755, 0.6705, 0.9347], ["O", 0.149, 0.9901, 0.7053], ["O", 0.1855, 0.3572, 0.6491], ["Al", 0.7531, 0.5939, 0.8818], ["O", 0.1952, 0.9055, 0.8608], ["Al", 0.4243, 0.201, 0.7343], ["Sc", 0.0181, 0.2081, 0.9326], ["O", 0.9909, 0.1751, 0.6992], ["Sc", 0.4794, 0.8254, 0.7877], ["O", 0.597, 0.494, 0.9049], ["O", 0.5715, 0.8592, 0.7482], ["Al", 0.8332, 0.3436, 0.8927], ["O", 0.411, 0.1541, 0.832], ["O", 0.175, 0.3406, 0.9638], ["O", 0.6858, 0.8208, 0.65], ["O", 0.2556, 0.2829, 0.81], ["O", 0.2149, 0.5371, 0.8581], ["O", 0.9806, 0.0143, 0.7487], ["O", 0.8263, 0.8249, 0.7021], ["O", 0.3335, 0.1376, 0.9597], ["Sc", 0.0332, 0.9425, 0.8819], ["Sc", 0.0183, 0.3383, 0.6761], ["Al", 0.7606, 0.2976, 0.738], ["O", 0.6789, 0.224, 0.9145], ["O", 0.5069, 0.0241, 0.6502], ["O", 0.0011, 0.3592, 0.9057], ["Sc", 0.7954, 0.0057, 0.7623], ["O", 0.5605, 0.9405, 0.8605], ["Al", 0.3541, 0.5409, 0.6715], ["O", 0.4637, 0.6469, 0.8085], ["O", 0.4362, 0.0173, 0.9072], ["O", 0.2945, 0.4667, 0.9115], ["O", 0.6649, 0.3223, 0.6506], ["O", 0.811, 0.655, 0.6499], ["Al", 0.1444, 0.1494, 0.7821], ["Al", 0.4546, 0.5149, 0.8883], ["O", 0.9964, 0.0133, 0.6489], ["O", 0.1875, 0.6844, 0.907], ["Sc", 0.5595, 0.0825, 0.8265], ["Al", 0.6264, 0.6378, 0.8134], ["O", 0.1778, 0.8257, 0.6502], ["Al", 0.6228, 0.0717, 0.8894], ["O", 0.4912, 0.5151, 0.963], ["Sc", 0.1809, 0.6716, 0.6811], ["O", 0.7644, 0.212, 0.8628], ["O", 0.6634, 0.0083, 0.8003], ["O", 0.8375, 0.1479, 0.9632], ["O", 0.8598, 0.2326, 0.7589], ["Al", 0.0532, 0.3786, 0.7659], ["O", 0.5097, 0.676, 0.6938], ["Sc", 0.8296, 0.5076, 0.6772], ["O", 0.3499, 0.8372, 0.7012], ["Sc", 0.0147, 0.6677, 0.9344], ["O", 0.4811, 0.5005, 0.6499], ["O", 0.8399, 0.7648, 0.9019], ["O", 0.8213, 0.4679, 0.7575], ["Sc", 0.4937, 0.3355, 0.6757], ["O", 0.6645, 0.0054, 0.6966], ["O", 0.0142, 0.0153, 0.9643], ["Al", 0.1701, 0.5189, 0.8944], ["O", 0.2008, 0.4999, 0.6946], ["O", 0.3264, 0.6601, 0.6481], ["O", 0.3301, 0.6543, 0.9641], ["O", 0.6884, 0.6536, 0.8515], ["O", 0.766, 0.7979, 0.7977], ["Al", 0.9844, 0.8757, 0.7261], ["O", 0.3713, 0.3057, 0.7109], ["Al", 0.2554, 0.9759, 0.8236], ["Sc", 0.1574, 0.1844, 0.7214], ["O", 0.8916, 0.9509, 0.8539], ["O", 0.4074, 0.4272, 0.8542], ["O", 0.5466, 0.6994, 0.9016], ["O", 0.7929, 0.3062, 0.6993], ["O", 0.5847, 0.2489, 0.7545], ["Al", 0.4186, 0.3193, 0.8258], ["O", 0.5343, 0.0123, 0.9625], ["O", 0.9968, 0.6132, 0.7045], ["O", 0.0524, 0.3887, 0.8062], ["O", 0.1487, 0.8419, 0.9649], ["O", 0.1497, 0.2934, 0.7577], ["Al", 0.9953, 0.6142, 0.7448], ["O", 0.7239, 0.9989, 0.9096], ["O", 0.8337, 0.6668, 0.9619], ["O", 0.104, 0.1055, 0.9126], ["O", 0.2797, 0.1387, 0.759], ["O", 0.8667, 0.523, 0.891], ["Al", 0.516, 0.838, 0.7091], ["Sc", 0.3048, 0.9925, 0.6791], ["Al", 0.6512, 0.1459, 0.6761], ["O", 0.1283, 0.8833, 0.9147], ["Al", 0.5239, 0.1574, 0.9395], ["O", 0.1107, 0.5526, 0.7552], ["Sc", 0.2614, 0.4711, 0.8231], ["Al", 0.6824, 0.9929, 0.9472], ["Sc", 0.8454, 0.9967, 0.6767], ["Al", 0.9213, 0.9346, 0.8151], ["Al", 0.677, 0.3815, 0.7837]]}, "definitions": "The barrier for holes is the channel's valence edge less the insulator's, and that for electrons is the insulator's conduction edge less the channel's. By our own rule, the glass's valence edge passes over one filled level for every 20 anions, which in oxides usually puts it 0.2 to 0.7 eV under the highest, and with nitrogen can put it further. Its conduction edge passes over up to as many empty levels that are spread over fewer than ten atoms.", "run_times": ["r²SCAN and HSE06 on the channel's crystal (8 atoms): 8 s on 16 vCPUs (Intel Xeon).", "melt, quench and vibrations of the glass with PET-MAD, 6 runs (120 atoms): 1,468 to 2,858 s each on 4 vCPUs (AMD EPYC, Intel Xeon).", "r²SCAN relaxation of the glass in the DFT code, 6 runs (120 atoms): 139 to 681 s each on 16 vCPUs (AMD EPYC).", "levels of the glass in the DFT code, once with HSE06 and twice with dielectric-dependent PBE0, 6 runs (120 atoms): 236 to 462 s each on 16 vCPUs (AMD EPYC, Intel Xeon).", "melt and quench of the insulator on the channel with PET-MAD, 10 runs (285 atoms): 1,368 to 2,111 s each on 16 vCPUs (AMD EPYC).", "r²SCAN relaxation of the stack in the DFT code, 10 runs (381 atoms): 144 to 505 s each on 16 vCPUs (AMD EPYC, Intel Xeon)."]}